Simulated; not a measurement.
{"property": "core-level binding energies and their shifts (XPS)", "surface": "amorphous SiO₂ with 4.1 Si–CH₃ per nm²", "species": "CO2 (carbon dioxide), after a reaction on the surface. It has become C2H3O2 (with CH3 from the slab, bonded to the surface's Si). Within the slab 1 Si–C bond opened.", "structure_from": "r²SCAN+rVV10 in our DFT code relaxed it, after a search with a learned potential. That search was for the whole adsorbate and met this product on the way, so other products may lie lower, and the barrier to it wasn't calculated. In that functional it lies at -0.82 eV from the clean slab and the free adsorbate.", "series": ["Core levels of the products of the adsorption of oxidants on amorphous SiO₂ with 4.1 Si–CH₃ per nm², changing the oxidant", "Core levels of the products of the adsorption of CO2 on the metals, nitrides and oxides that meet in selective deposition, changing the surface", "Core levels of the products of the adsorption of CO2 on amorphous SiO₂, changing how the surface is ended"], "slab": "The slab was cut from a glass that the learned potential PET-MAD-S 1.6 quenched from the melt, and that r²SCAN+rVV10 relaxed to zero stress. Its lower part is held, and the cut bonds there are capped with H or OH. That potential chose which silanols to condense, and annealed the top, and r²SCAN+rVV10 then chose among several forms. CH₃ took the place of every silanol's OH, and one Si bears two. Here its cell has 56 O, 29 Si, 24 H and 7 C in all, on 1.45 nm², which makes 0.69 of the added species per nm². This is one patch of 1.5 nm² of one glass, whose sites differ from each other and from other patches'. It has strained small rings, and hollows about 5 Å deep. Its CH₃ are crowded, so taking one off can also release strain.", "definition": "A binding energy is the energy that takes one electron out of that atom's core shell, with the other electrons relaxed and the nuclei held, as in the main line of an X-ray photoelectron spectrum (XPS). It counts from the clean face's vacuum level, with the substrate's own lines held where they are on the clean face, as spectra are aligned in practice. A measured spectrum counts from the sample's Fermi level, and so lies several eV lower, so it's the distances between the lines here, the substrate's included, that compare with one. A shift is this line less the other, so that a positive one is a higher binding energy. Its initial-state part is the change in the depth of the shell's Kohn–Sham level without a hole, and its final-state part is the rest, which is negative where the hole is better screened. Satellites, multiplets and vibrations are left out.", "method": "Plane-wave PAW DFT in VASP 6.6.1, in r²SCAN, HSE06 and PBEsol, all on that one structure, with a cutoff of 450 eV, real-space projectors, Gaussian smearing of 0.05 eV, the Γ point, and the Coulomb kernel cut off across the vacuum. The PAW files are O, Si_GW, H and C. Each energy is the difference of two self-consistent total energies, with and without the hole (ΔSCF). The hole is spherical and has no spin, and the rest of the core is frozen. The runs have no spin. The electron leaves the slab. Our own classical correction turns the thin slab, with a hole in every cell, into a thick solid with one hole. It treats the hole as a charge in a layered dielectric (after Komsa and Pasquarello, Phys. Rev. Lett. 110, 095505, 2013), whose permittivity is the slab's own answer to a field in r²SCAN. With a hole the bands' fillings are held, with few or no empty bands, so VASP's warnings of too few bands and of their order are expected. The energy is minimised until a step gains under 3 meV, or for at most 16 steps (twice, if those still gain over 30), in PBEsol from the ground state's orbitals, and then in each other functional from the last one's. That aims at the state which grows out of the ground state, though where the hole pulls an empty level down, electrons can drift into it. Charges are Bader's, from critic2, and count the hole's own. They're only a rough guide to a shift, since a hole makes its atom's basin swell, and the border between two atoms of one element moves easily. So a species' gain of Bader electrons overstates what the hole draws from the slab, most of all where its atom is bonded to the surface. A bond here is a distance within about 0.4 Å of the sum of two covalent radii.", "scale": "The calculation gives only differences, so each functional is made to match one measured line of each element, which no shift depends on: O 1s at 539.9 eV in H2O gas (as given by Ozaki et al., 2016); C 1s at 290.84 eV in CH4 gas (as given by Wang and Chong, 2025); Si 2p3/2 at 107.1 eV in SiH4 gas (our estimate from the 107.3 eV that Ozaki et al., 2016 give for Si 2p, which we take for the doublet's centre).", "known_errors": "Our lab check was on OH, water and small molecules on oxides, half of them on TiO₂. r²SCAN missed 14 measured shifts between two lines of one element in one sample by 0.30 eV on average, or 11% of their mean size (HSE06 by 0.31 eV and PBEsol by 0.29 eV), and by 1.1 at most, and had the right sign in 14 of the 14 of 0.2 eV or more. It missed 4 distances between lines of unlike elements by 0.34 eV on average, or 0.16% (HSE06 by 0.26 eV and PBEsol by 0.53 eV), and by 0.5 at most. That met our own marks. It had no case like this one, with such a species on this sort of substrate, so these values' errors may be larger. On the molecules by which we chose the PAW files, r²SCAN's shifts differed on average from those of all-electron PySCF, whose whole core relaxes, by 0.03 eV for O (2%; 8 molecules; 0.05 eV in the final-state part alone), 0.05 eV for C (1%; 10 molecules; 0.03 eV in the final-state part alone) and 0.18 eV for Si (7%; 6 molecules; 0.11 eV in the final-state part alone). In tests on a few insulators and semiconductors, a line moved by 0.03 eV on average and 0.16 at most with the holes twice as far apart, at the same coverage (21 holes, in PBEsol); by 0.03 eV on average and 0.10 at most with a thicker slab (9 holes, in PBEsol); by 0.01 eV on average and 0.08 at most with a finer k-mesh (15 holes, in PBEsol); by 0.03 eV on average and 0.13 at most with a cutoff of 600 eV and exact projectors (9 holes, in r²SCAN). Between our thin slabs of one compound, the distance of the substrate's own lines from each other varies by up to about 0.4 eV (0.7 in SrTiO₃). No shift of a surface species from a free molecule was checked against measurements, and such a one also has the error of the face's vacuum level. The lines are for this coverage, and include the field of the species in the other cells. In three PBEsol tests outside metals, a quarter of the coverage moved a line by 0.14 to 0.37 eV, or 14 to 27% of the species' change to the vacuum level. A line also depends on its structure: bonds 0.02 Å shorter moved one molecule's Hf 4f by 0.22 eV.", "substrate": {"about": "Its own lines are of a hole on one atom near the clean slab's middle, which is only 5 Å under its outermost atoms, moved by their initial-state shifts to the mean of that element's atoms there.", "binding_energy_eV": {"Si 2p3/2": {"r²SCAN": 108.09, "HSE06": 108.1, "PBEsol": 107.83}, "O 1s": {"r²SCAN": 537.34, "HSE06": 537.28, "PBEsol": 537.31}}, "standard_deviation_of_those_atoms'_levels_in_r²SCAN_eV": {"Si": 0.22, "O": 0.18}, "electronic_permittivity_in_the_slab's_middle_in_r²SCAN": 2.3, "change_of_the_vacuum_level_from_the_clean_face's_in_r²SCAN_eV": 0.26}, "lines": [{"line": "O 1s", "atom": "O1", "which_is": "O in CO2, bonded to C, and to Si of the surface", "atoms_like_it_with_itself": 1, "bond_lengths_ang": {"C": [1.37], "surface Si": [1.65]}, "height_over_the_clean_face's_outermost_heavy_atom_ang": -1.5, "binding_energy_eV": {"r²SCAN": 537.92, "HSE06": 537.91, "PBEsol": 537.89}, "shifts": [{"from": "the substrate's own line", "eV": {"r²SCAN": 0.59, "HSE06": 0.64, "PBEsol": 0.59}, "initial-state_part_in_r²SCAN_eV": 0.56, "final-state_part_in_r²SCAN_eV": 0.03}, {"from": "free CO2's O bonded to C", "eV": {"r²SCAN": -3.52, "HSE06": -3.51, "PBEsol": -3.53}, "initial-state_part_in_r²SCAN_eV": -1.53, "final-state_part_in_r²SCAN_eV": -1.99}], "in_r²SCAN": {"bader_charge_without_and_with_the_hole_e": [-1.38, -0.78], "species'_gain_of_bader_electrons_with_the_hole": 0.38, "correction_for_the_hole's_images_already_included_eV": 2.25}}, {"line": "C 1s", "atom": "C2", "which_is": "C in CO2, bonded to 2 O, and to C of the surface", "atoms_like_it_with_itself": 1, "bond_lengths_ang": {"O": [1.2, 1.37], "surface C": [1.49]}, "height_over_the_clean_face's_outermost_heavy_atom_ang": -0.2, "binding_energy_eV": {"r²SCAN": 294.01, "HSE06": 294.25, "PBEsol": 293.83}, "shifts": [{"from": "free CO2's C bonded to 2 O", "eV": {"r²SCAN": -3.61, "HSE06": -3.66, "PBEsol": -3.55}, "initial-state_part_in_r²SCAN_eV": -1.39, "final-state_part_in_r²SCAN_eV": -2.22}], "in_r²SCAN": {"bader_charge_without_and_with_the_hole_e": [1.57, 0.44], "species'_gain_of_bader_electrons_with_the_hole": 0.67, "correction_for_the_hole's_images_already_included_eV": 2.31}}, {"line": "O 1s", "atom": "O3", "which_is": "O in CO2, bonded to C", "atoms_like_it_with_itself": 1, "bond_lengths_ang": {"C": [1.2]}, "height_over_the_clean_face's_outermost_heavy_atom_ang": 0.6, "binding_energy_eV": {"r²SCAN": 536.95, "HSE06": 536.95, "PBEsol": 536.94}, "shifts": [{"from": "the substrate's own line", "eV": {"r²SCAN": -0.39, "HSE06": -0.33, "PBEsol": -0.36}, "initial-state_part_in_r²SCAN_eV": -0.55, "final-state_part_in_r²SCAN_eV": 0.16}, {"from": "free CO2's O bonded to C", "eV": {"r²SCAN": -4.49, "HSE06": -4.48, "PBEsol": -4.48}, "initial-state_part_in_r²SCAN_eV": -2.63, "final-state_part_in_r²SCAN_eV": -1.86}], "in_r²SCAN": {"bader_charge_without_and_with_the_hole_e": [-1.2, -0.67], "species'_gain_of_bader_electrons_with_the_hole": 0.39, "correction_for_the_hole's_images_already_included_eV": 2.33}}, {"line": "Si 2p3/2", "atom": "Si4", "which_is": "surface Si bonded to 3 O, and to O of the species", "atoms_like_it_with_itself": 1, "bond_lengths_ang": {"O": [1.59, 1.6, 1.64], "species O": [1.65]}, "height_over_the_clean_face's_outermost_heavy_atom_ang": -2.1, "binding_energy_eV": {"r²SCAN": 107.9, "HSE06": 107.94, "PBEsol": 107.67}, "shifts": [{"from": "the substrate's own line", "eV": {"r²SCAN": -0.19, "HSE06": -0.16, "PBEsol": -0.17}, "initial-state_part_in_r²SCAN_eV": -0.23, "final-state_part_in_r²SCAN_eV": 0.04}], "in_r²SCAN": {"bader_charge_without_and_with_the_hole_e": [3.22, 3.47], "correction_for_the_hole's_images_already_included_eV": 2.18}}, {"line": "C 1s", "atom": "C5", "which_is": "surface C bonded to 3 H, and to C of the species", "atoms_like_it_with_itself": 1, "bond_lengths_ang": {"H": [1.09, 1.09, 1.09], "species C": [1.49]}, "height_over_the_clean_face's_outermost_heavy_atom_ang": 0.1, "binding_energy_eV": {"r²SCAN": 290.1, "HSE06": 290.13, "PBEsol": 290.02}, "in_r²SCAN": {"bader_charge_without_and_with_the_hole_e": [0.0, -1.14], "correction_for_the_hole's_images_already_included_eV": 2.35}}], "agreement_of_the_functionals": {"shifts_whose_sign_they_agree_on": 6, "shifts_whose_sign_they_disagree_on": 0, "their_mean_span": "0.05 eV, or 2% of the shifts' mean size"}, "clean_face's_top_atoms'_binding_energies_in_r²SCAN_eV": ["C bonded to 3 H and Si, 0.7 Å deep: 289.31", "Si bonded to 3 O and C, 1.6 Å deep: 107.43", "O bonded to 2 Si, 1.6 Å deep: 537.11", "Si bonded to 2 O and 2 C, 1.8 Å deep: 106.66", "Si bonded to 4 O, 2.1 Å deep: 108.08"], "structure": {"about": "In Å, with z along the outward normal. The atoms with lines are numbered, and the rest of the species and the slab's nearest atoms follow.", "cell_ang": [[12.048, 0.0, 0.0], [-0.184, 12.041, 0.0], [0.0, 0.0, 22.0]], "atoms": ["O1 0.00 0.00 0.00", "C2 0.41 0.11 1.30", "O3 -0.15 0.82 2.09", "Si4 -1.28 0.88 -0.56", "C5 1.59 -0.75 1.59", "H 1.29 -1.80 1.53", "H 2.36 -0.63 0.82", "H 1.98 -0.53 2.58", "O -1.29 2.42 -0.15", "O -2.64 0.25 0.00", "O -1.31 0.77 -2.20", "Si -3.83 -0.10 -1.01", "H -0.28 3.63 2.29", "Si -0.09 3.51 -0.08", "O 1.29 2.62 -0.14", "Si -0.09 1.07 -3.23", "O 1.03 0.00 -2.85", "H 3.52 1.72 1.84", "O -3.25 -1.15 -2.09", "O 2.53 -3.46 0.06", "H -0.48 -3.22 0.54", "O 0.48 2.52 -2.87", "O -4.41 1.26 -1.69", "O 3.19 0.81 -1.08", "O -0.78 -2.43 -2.42"]}, "run_times": ["the ground state of a slab in VASP, in PBEsol and then r²SCAN and then HSE06, with its answer to a field (116 atoms): 713 s on 16 vCPUs (AMD EPYC).", "a core hole of a slab in VASP, in PBEsol and then r²SCAN and then HSE06, 5 runs (116 atoms): 390 to 680 s each on 16 vCPUs (AMD EPYC, Intel Xeon)."]}